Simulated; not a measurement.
{"formula": "Cs3GeF7", "space_group": "P4/mbm", "property": "orbital make-up of the electronic states", "method": {"name": "r²SCAN, with Löwdin's projections of the states", "program": "our DFT code", "known_error": "In our tests on 61 crystals, our DFT code and VASP agreed within 0.05 eV on a centre and 1 point on a share nine times in ten, but another choice of orbitals often changes a share by 10 to 60% of itself, and typically moves a centre by 0.1 eV, or by 0.3 for an early metal's d and 0.7 for a metal's p."}, "notes": ["Our DFT code projects the states on free atoms' orbitals, made orthogonal by Löwdin's method, and our own script averages over energy, so counts and shares are approximate.", "A shell's centre is the mean energy of the middle 80% of its filled states, over all its element's atoms, and its marks are the means around their 10% and 90% points. Its count includes its share of the bonds, so a formally empty shell has one too.", "What a shell has below the lowest energy that is counted, as in the 2s bands of N, O and F, is left out, so its count can be short.", "Energies are from the valence-band top, and states are counted down to −12 eV, or −17 for Cs 5p and Ge 4s. A shell may have gaps between its marks, so its centre is a mean and needn't be a level. Weight in a distant band can pull a mark far out, and the centre too.", "The shares of the highest filled and the lowest empty state are means over any states that are degenerate with them. Those within 0.3 eV can differ, since a flatter band nearby can outweigh that state.", "The empty d shell of Cs isn't projected on, so the other atoms' shares take in part of that weight.", "These states are calculated without spin–orbit coupling, which would split Cs 5p.", "The remaining notes are on the crystal's structure and ground state.", "The gap of a halide in r²SCAN is typically 25 to 35% too narrow, by our tests."], "caution": "Some of these results are doubtful; see the notes after them.", "structure": {"cell": {"a": 8.349, "c": 6.26}, "sites": [["Cs", "2a", 0, 0, 0], ["Cs", "4h", 0.1924, 0.6924, 0.5], ["Ge", "2d", 0, 0.5, 0], ["F", "2b", 0, 0, 0.5], ["F", "4g", 0.1527, 0.6527, 0], ["F", "8k", 0.3924, 0.8924, 0.2054]], "relaxed_in": "r²SCAN", "starting_structure": "a measured one from the Crystallography Open Database"}, "values": {"filled_shells": {"Cs 5p": {"electrons_per_atom": 5.9, "centre_eV": -5.61, "lower_mark_eV": -6.1, "upper_mark_eV": -4.4}, "Ge 4s": {"electrons_per_atom": 0.5, "centre_eV": -7.98, "lower_mark_eV": -8.0, "upper_mark_eV": -7.6}, "Ge 4p": {"electrons_per_atom": 0.7, "centre_eV": -5.15, "lower_mark_eV": -6.0, "upper_mark_eV": -4.6}, "F 2p": {"electrons_per_atom": 5.7, "centre_eV": -2.78, "lower_mark_eV": -5.5, "upper_mark_eV": -0.6}}, "shares_within_0.3_eV_of_the_valence_band_top_percent": {"F 2p": 95, "the rest": 5}, "shares_within_0.3_eV_of_the_conduction_band_bottom_percent": {"Ge 4s": 23, "F 2p": 15, "the rest": 62}, "shares_of_the_highest_filled_state_percent": {"F 2p": 94, "the rest": 6}, "shares_of_the_lowest_empty_state_percent": {"Ge 4s": 20, "F 2p": 13, "the rest": 67}}, "ground_state": {"method": "r²SCAN", "program": "our DFT code", "energy_above_hull_meV_per_atom": 0, "magnetic_order": "none"}, "notes_on_the_results": {"notes": ["The highest energy at which Cs 5p holds most of the states is −5.14 eV, with no empty range between that and the next filled states.", "The rest of the states lies in shells that aren't named, such as most elements' outer s, or in no orbital, as between the atoms. At the conduction-band bottom it is so large that the named shells are a poor description. Most metals' empty p shells aren't projected on, so their neighbours' counts and shares take in part of that weight."]}, "run_times": {"this_property": ["Our DFT code, r²SCAN single point with density of states (22 atoms, 36 k-points, 441-point k-mesh for the density of states): 26 s on 16 vCPUs (AMD EPYC)."]}}